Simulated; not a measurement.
{"material": "amorphous SiO₂/largely crystalline HfO₂ with an oxide layer of 50% Al and 50% In", "family": "dipole layers between amorphous silica and largely crystalline hafnia", "design": {"dopant": "Al", "codopant": "In", "share": 50}, "added_cations_1e14_per_cm2": {"Al": 3.63, "In": 3.63}, "method": "Learned potentials made this structure. NEP89 quenched the two films, and PET-MAD relaxed them, and then, with every mass set to 25 u, melted the middle of the stack at 5000 K, held it at 3200 K for 4.5 ps, cooled it to 1400 K in 9 ps and then to 100 K, and relaxed it. r²SCAN at 500 eV (PAW, Γ point, dipole correction) then relaxed it for up to 12 steps, towards 0.12 eV/Å. Atoms tagged 0 stayed where the potentials put them, and those tagged 2 moved as one body. The undoped stacks' and crystalline oxides' values were calculated beforehand in the DFT code, with the same PAW files. A threshold shift is the vacuum step of a blank, which is the same stack with a layer of HfO₂, less this stack's.", "check_against_measurements": "This method missed its check: for six elements, differences between mean shifts were 0.32 V off, where 0.25 was allowed and predicting no change gives 0.44. That supports a large change's direction, and not its size. The other quantities are unchecked. Measured with Al alone, in other stacks: +40 mV for each 10¹⁴/cm² (Suarez-Segovia et al., IEEE Electron Device Letters), and +0.12 V for 0.56 nm of its oxide (Zheng et al., IEEE Transactions on Electron Devices, 2022). No measured shift was compared for In.", "limits": "There is no silicon channel, gate metal or fixed charge, and the layer was put at the interface by hand. The potentials have no explicit long-range electrostatics. PET-MAD's energies favour large dipoles more than r²SCAN's do, so it probably exaggerates differences between layers. The slab's free faces can set its gap. The melt's height is fixed by an assumed volume for each oxide, which the added thickness mostly repeats.", "note": "This is one small glass. Its step scatters from glass to glass by 0.6 to 1.2 V, depending on the layer, so only the mean of many is a prediction. A state's shares are as the DFT code divides it among the atoms, and another division would give other shares.", "zero_of_the_shifts": "The blank only adds HfO₂ to HfO₂, which should shift nothing, yet its vacuum step lies 0.26 ± 0.05 V from that of the stack with no layer, for an unknown cause. So the zero of these shifts is unsure by about that much, and those from the blank were mostly more negative than the measured ones.", "threshold_shift_of_all_cells_V": {"mean": 0.037, "standard_error": 0.075, "cells": 128, "mean_from_the_stack_with_no_layer": 0.302}, "r2SCAN": {"vacuum_step_hafnia_less_silica_eV": -1.978, "slab_gap_eV": 3.613, "highest_filled_state_shares": {"O": 0.95, "Si": 0.01, "Hf": 0.03, "Al": 0.0, "In": 0.01}, "lowest_empty_state_shares": {"O": 0.52, "Si": 0.02, "Hf": 0.08, "Al": 0.02, "In": 0.36}, "threshold_shift_V": 0.98, "largest_force_left_eV_per_angstrom": 0.129, "dopants": {"Al": {"effective_coordination_number": 4.35, "oxygen_bond_angstrom": 1.799, "share_of_its_oxygens_on_Si": 0.38, "share_of_its_oxygens_on_Hf": 0.56}, "In": {"effective_coordination_number": 4.78, "oxygen_bond_angstrom": 2.112, "share_of_its_oxygens_on_Si": 0.33, "share_of_its_oxygens_on_Hf": 0.53}}, "Si_O_Si_bridges": 43, "oxygens_on_one_Si": 10, "O_O_bonds": 0}, "structure_from_the_learned_potentials": {"cell_angstrom": [10.5, 10.5, 29.0], "elements": "O O Si Si Si Si O Si O O O Si O O O O O O O O Si Si Si Si O O O O O O O Si O O O O O O Si O Si O O O Si Si Si Si O O Si Si Si O O O Si O O O O O O Si Si Si O O O O O O Hf O O O Hf O Hf O O Hf Hf O Hf O O O O Hf O Hf Hf O O O O O O O O O O O O O O O O Hf O O Hf Hf O Hf O O O O Hf Hf Hf O Hf Hf Hf Hf O O O O O O Hf O O O O Hf Hf O O Hf O O O O Al O O Al O O O O O O In Al In In In Al", "tags": "01000011111001110101001001000010001001101101101111101111101100010011000011211122222122212221112211222121211111121222211212121221121122211211212111111111111111111111", "positions_angstrom": [[1.488, 1.186, 7.127], [3.68, 1.256, 10.288], [5.208, 3.607, 6.471], [2.001, 6.512, 8.692], [0.108, 1.765, 7.822], [2.524, 10.424, 6.901], [0.214, 3.288, 11.374], [8.666, 0.687, 13.587], [3.096, 3.129, 11.832], [2.38, 10.338, 15.54], [6.386, 0.908, 16.756], [10.142, 4.735, 8.122], [2.964, 9.984, 8.42], [7.563, 8.826, 10.979], [3.372, 8.124, 12.383], [7.555, 10.075, 13.217], [0.076, 7.246, 5.328], [8.841, 7.795, 13.092], [6.92, 10.474, 6.34], [6.22, 7.759, 13.128], [5.449, 0.636, 6.674], [6.545, 5.991, 6.613], [3.872, 4.544, 11.81], [3.738, 6.014, 6.336], [5.057, 3.62, 8.088], [6.702, 3.629, 9.791], [7.717, 6.801, 5.857], [5.443, 2.107, 5.994], [2.614, 6.814, 5.504], [1.752, 9.341, 5.97], [2.386, 7.214, 10.058], [5.653, 4.68, 9.151], [9.348, 0.839, 7.312], [1.266, 7.563, 7.696], [5.315, 9.639, 10.058], [9.539, 5.99, 7.301], [3.376, 6.123, 7.921], [4.637, 9.559, 14.524], [9.41, 4.213, 11.086], [9.103, 8.836, 6.443], [3.596, 0.25, 14.516], [10.475, 1.575, 9.464], [10.342, 3.314, 7.341], [9.555, 1.012, 12.257], [6.992, 2.437, 10.834], [9.23, 7.217, 6.257], [2.937, 1.538, 11.689], [7.493, 8.571, 12.582], [4.641, 4.997, 10.415], [9.266, 4.521, 9.487], [0.073, 1.692, 11.12], [4.172, 0.146, 9.299], [2.328, 7.159, 11.681], [8.238, 3.195, 11.591], [9.487, 5.536, 11.989], [0.775, 7.482, 12.013], [10.09, 6.779, 12.861], [7.96, 9.428, 8.537], [1.448, 0.988, 11.488], [7.362, 0.97, 10.179], [6.523, 4.466, 6.045], [3.907, 4.44, 5.908], [3.986, 0.092, 6.154], [6.984, 9.875, 9.876], [1.427, 7.761, 6.079], [8.323, 10.082, 7.11], [5.826, 2.169, 11.899], [4.831, 4.498, 13.166], [5.176, 6.732, 6.146], [1.083, 5.178, 8.732], [6.45, 5.825, 8.264], [5.37, 0.556, 8.293], [7.896, 1.679, 19.419], [3.923, 8.583, 17.69], [7.627, 4.324, 21.85], [2.412, 3.034, 19.586], [5.721, 9.795, 17.987], [9.55, 5.74, 20.007], [7.628, 8.105, 23.229], [0.632, 6.859, 21.647], [4.127, 4.33, 21.859], [5.878, 5.441, 22.133], [4.125, 8.108, 23.235], [0.911, 8.482, 17.546], [5.878, 0.197, 22.142], [0.627, 4.329, 21.859], [9.377, 1.559, 23.622], [7.449, 3.532, 18.43], [2.376, 1.564, 23.629], [4.127, 2.86, 23.253], [5.877, 1.561, 23.619], [0.777, 7.177, 19.562], [7.64, 7.71, 19.728], [0.798, 5.931, 17.93], [2.377, 9.256, 23.666], [2.377, 4.009, 23.672], [7.483, 6.313, 18.394], [2.381, 5.718, 19.988], [9.374, 4.005, 23.671], [0.63, 9.583, 21.849], [4.12, 1.611, 21.666], [5.578, 5.563, 19.998], [2.376, 6.814, 23.612], [2.729, 4.198, 16.27], [7.626, 1.607, 21.664], [9.378, 2.958, 19.888], [9.471, 0.439, 19.978], [5.682, 8.373, 19.645], [7.73, 1.922, 14.333], [5.906, 4.829, 18.164], [9.593, 8.329, 19.533], [4.115, 6.859, 21.649], [9.619, 9.727, 17.991], [0.629, 8.107, 23.234], [5.879, 9.252, 23.661], [2.377, 0.202, 22.147], [7.627, 9.579, 21.843], [8.762, 1.173, 17.596], [0.762, 0.546, 17.992], [4.125, 9.584, 21.849], [2.331, 9.921, 17.445], [0.627, 2.86, 23.254], [3.958, 1.74, 19.61], [9.378, 6.809, 23.601], [0.632, 1.903, 19.521], [9.377, 5.44, 22.133], [2.377, 5.446, 22.138], [3.974, 7.2, 19.603], [7.632, 9.526, 18.624], [5.88, 4.006, 23.672], [0.488, 3.425, 18.062], [5.9, 0.836, 19.79], [5.875, 6.812, 23.6], [0.629, 1.611, 21.666], [7.627, 2.858, 23.25], [2.361, 8.322, 19.798], [2.412, 0.524, 20.0], [9.376, 9.25, 23.659], [5.705, 3.471, 15.8], [9.327, 4.567, 18.407], [9.379, 0.196, 22.142], [6.132, 8.408, 16.609], [7.625, 6.853, 21.645], [2.28, 4.505, 18.125], [3.978, 6.041, 17.894], [4.26, 1.626, 15.098], [4.664, 3.154, 18.198], [9.102, 8.365, 16.53], [4.975, 2.072, 16.677], [3.968, 7.016, 14.99], [4.041, 0.716, 17.768], [4.673, 7.33, 16.582], [2.711, 5.624, 12.103], [0.235, 6.348, 14.267], [9.07, 5.431, 16.543], [3.384, 0.71, 12.981], [5.857, 5.903, 16.366], [9.3, 0.316, 15.045], [5.821, 2.631, 13.841], [8.019, 1.161, 15.993], [7.638, 6.958, 16.285], [4.209, 4.923, 15.114], [0.14, 6.919, 16.16], [4.572, 8.078, 13.628]]}, "structure_after_r2SCAN": {"cell_angstrom": [10.5, 10.5, 29.0], "elements": "O O Si Si Si Si O Si O O O Si O O O O O O O O Si Si Si Si O O O O O O O Si O O O O O O Si O Si O O O Si Si Si Si O O Si Si Si O O O Si O O O O O O Si Si Si O O O O O O Hf O O O Hf O Hf O O Hf Hf O Hf O O O O Hf O Hf Hf O O O O O O O O O O O O O O O O Hf O O Hf Hf O Hf O O O O Hf Hf Hf O Hf Hf Hf Hf O O O O O O Hf O O O O Hf Hf O O Hf O O O O Al O O Al O O O O O O In Al In In In Al", "tags": "01000011111001110101001001000010001001101101101111101111101100010011000011211122222122212221112211222121211111121222211212121221121122211211212111111111111111111111", "positions_angstrom": [[1.488, 1.186, 7.127], [3.837, 1.298, 10.31], [5.208, 3.607, 6.471], [2.001, 6.512, 8.692], [0.108, 1.765, 7.822], [2.524, 10.424, 6.901], [0.265, 3.359, 11.335], [8.958, 0.831, 13.582], [3.164, 3.384, 11.595], [2.95, 10.834, 15.687], [7.012, 1.622, 16.647], [10.142, 4.735, 8.122], [2.964, 9.984, 8.42], [7.748, 9.016, 11.018], [3.294, 8.453, 12.261], [7.906, 10.127, 13.385], [0.076, 7.246, 5.328], [8.87, 7.752, 13.207], [6.92, 10.474, 6.34], [6.272, 7.997, 12.98], [5.449, 0.636, 6.674], [6.545, 5.991, 6.613], [3.931, 4.787, 11.716], [3.738, 6.014, 6.336], [5.057, 3.62, 8.088], [6.685, 3.659, 9.826], [7.717, 6.801, 5.857], [5.443, 2.107, 5.994], [2.614, 6.814, 5.504], [1.752, 9.341, 5.97], [2.453, 7.274, 10.002], [5.653, 4.68, 9.151], [9.348, 0.839, 7.312], [1.266, 7.563, 7.696], [5.372, 9.65, 10.071], [9.539, 5.99, 7.301], [3.376, 6.123, 7.921], [4.916, 10.005, 14.156], [9.445, 4.256, 11.068], [9.103, 8.836, 6.443], [3.954, 0.723, 14.502], [10.49, 1.605, 9.446], [10.342, 3.314, 7.341], [9.736, 1.033, 12.18], [7.047, 2.436, 10.79], [9.23, 7.217, 6.257], [3.058, 1.781, 11.642], [7.638, 8.723, 12.595], [4.658, 5.202, 10.317], [9.255, 4.547, 9.482], [0.204, 1.762, 11.06], [4.172, 0.146, 9.299], [2.332, 7.366, 11.606], [8.269, 3.24, 11.574], [9.544, 5.583, 11.98], [0.723, 7.643, 11.773], [10.206, 6.853, 12.76], [7.96, 9.428, 8.537], [1.618, 1.134, 11.369], [7.428, 1.022, 10.079], [6.523, 4.466, 6.045], [3.907, 4.44, 5.908], [3.986, 0.092, 6.154], [7.029, 9.922, 9.857], [1.427, 7.761, 6.079], [8.323, 10.082, 7.11], [5.942, 2.098, 11.896], [5.036, 4.721, 12.936], [5.176, 6.732, 6.146], [1.083, 5.178, 8.732], [6.45, 5.825, 8.264], [5.37, 0.556, 8.293], [8.504, 2.385, 19.112], [4.637, 9.137, 17.415], [8.283, 5.075, 21.498], [3.026, 3.653, 19.285], [6.399, 10.357, 17.639], [10.11, 6.546, 19.622], [8.284, 8.856, 22.877], [1.289, 7.609, 21.296], [4.784, 5.08, 21.508], [6.534, 6.191, 21.781], [4.782, 8.858, 22.883], [1.539, 9.042, 17.252], [6.534, 0.947, 21.79], [1.284, 5.08, 21.507], [10.033, 2.31, 23.27], [8.061, 4.221, 18.108], [3.033, 2.314, 23.277], [4.783, 3.61, 22.901], [6.534, 2.312, 23.267], [1.396, 7.879, 19.168], [8.394, 8.343, 19.314], [1.426, 6.524, 17.622], [3.034, 10.007, 23.314], [3.034, 4.759, 23.32], [8.07, 7.021, 17.935], [3.047, 6.436, 19.644], [10.03, 4.755, 23.319], [1.286, 10.334, 21.497], [4.776, 2.361, 21.314], [6.232, 6.255, 19.626], [3.032, 7.564, 23.261], [3.347, 4.656, 16.032], [8.282, 2.357, 21.312], [9.993, 3.7, 19.576], [10.047, 1.185, 19.697], [6.412, 9.024, 19.312], [8.134, 2.208, 14.12], [6.564, 5.524, 17.766], [10.279, 9.092, 19.096], [4.772, 7.61, 21.297], [10.241, 10.347, 17.352], [1.286, 8.857, 22.882], [6.536, 10.003, 23.309], [3.034, 0.953, 21.795], [8.284, 10.33, 21.491], [9.458, 1.966, 17.32], [1.329, 1.111, 17.748], [4.782, 10.334, 21.497], [2.98, 10.454, 17.676], [1.284, 3.61, 22.902], [4.635, 2.422, 19.29], [10.035, 7.56, 23.249], [1.18, 2.564, 19.166], [10.034, 6.19, 21.781], [3.033, 6.197, 21.786], [4.694, 7.828, 19.229], [8.334, 10.124, 18.108], [6.537, 4.756, 23.32], [1.112, 4.064, 17.743], [6.571, 1.486, 19.541], [6.532, 7.563, 23.248], [1.285, 2.362, 21.315], [8.284, 3.608, 22.898], [3.038, 9.033, 19.372], [3.082, 1.146, 19.625], [10.032, 10.0, 23.307], [6.263, 4.018, 15.492], [9.951, 5.22, 18.067], [10.035, 0.947, 21.79], [6.752, 9.042, 16.162], [8.282, 7.603, 21.293], [2.925, 5.105, 17.852], [4.648, 6.623, 17.547], [4.851, 2.015, 14.963], [5.314, 3.81, 17.924], [9.825, 8.8, 16.071], [5.539, 2.667, 16.46], [4.225, 7.511, 14.82], [4.706, 1.297, 17.567], [5.277, 7.97, 16.179], [2.831, 5.893, 12.139], [0.628, 6.536, 14.025], [9.632, 5.959, 16.22], [3.348, 1.249, 13.106], [6.444, 6.531, 15.892], [9.681, 0.7, 15.064], [6.232, 3.012, 13.633], [8.558, 1.893, 15.842], [8.26, 7.543, 15.706], [4.759, 5.474, 14.852], [0.819, 7.378, 15.821], [4.635, 8.51, 13.363]]}, "run_times": ["melt and quench of 2 cells with the learned potential PET-MAD, 64 runs (164 atoms): 1,983 to 5,738 s each on 4 vCPUs (AMD EPYC, Intel Xeon).", "r²SCAN relaxation, 128 runs (164 atoms): 97 to 1,461 s each on 16 vCPUs (AMD EPYC, Intel Xeon).", "HSE06 single point, 4 runs (164 atoms): 412 to 609 s each on 16 vCPUs (AMD EPYC)."]}